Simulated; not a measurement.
{"material": "amorphous SiO₂/largely crystalline HfO₂ with an oxide layer of 50% Ca and 50% La, at 3.6×10¹⁴ cations/cm²", "family": "thinner and thicker dipole layers between amorphous silica and largely crystalline hafnia", "design": {"dopant": "Ca", "codopant": "La", "share": 50, "cations": 4}, "added_cations_1e14_per_cm2": {"Ca": 1.81, "La": 1.81}, "method": "Learned potentials made this structure. NEP89 quenched the two films, and PET-MAD relaxed them, and then, with every mass set to 25 u, melted the middle of the stack at 5000 K, held it at 3200 K for 4.5 ps, cooled it to 1400 K in 9 ps and then to 100 K, and relaxed it. r²SCAN at 500 eV (PAW, Γ point, dipole correction) then relaxed it for up to 12 steps, towards 0.12 eV/Å. Atoms tagged 0 stayed where the potentials put them, and those tagged 2 moved as one body. The undoped stacks' and crystalline oxides' values were calculated beforehand in the DFT code, with the same PAW files. A threshold shift is the vacuum step of a blank, which is the same stack with a layer of HfO₂, less this stack's. The blank's layer has as many cations as this one. What HSE06 adds to the blank is taken from a blank with eight. No cell was tested for whether bonds still join the silica to the hafnia.", "check_against_measurements": "At this dose the method failed its check. With La, Al and Y, mean shifts from the blank were 0.165 V off, where predicting no shift gives 0.166, though the three came out in the measured order. From the stack with no layer, which wasn't the check's zero, they were 0.05 V off. The measured values were interpolated or scaled from other doses, and the other elements and quantities are unchecked at this one. No measured shift was compared for Ca. Measured with La alone, in other stacks: −55 mV for each 10¹⁴/cm² (Suarez-Segovia et al., IEEE Electron Device Letters), and −0.35 V from a cap of unknown dose (Sato et al., VLSI Symposium 2008).", "limits": "There is no silicon channel, gate metal or fixed charge, and the layer was put at the interface by hand. The potentials have no explicit long-range electrostatics. PET-MAD's energies favour large dipoles more than r²SCAN's do, so it probably exaggerates differences between layers. The slab's free faces can set its gap. The melt's height is fixed by an assumed volume for each oxide, which the added thickness mostly repeats.", "note": "This is one small glass. Its step scatters from glass to glass by 0.6 to 1.2 V, depending on the layer, so only the mean of many is a prediction. A state's shares are as the DFT code divides it among the atoms, and another division would give other shares.", "zero_of_the_shifts": "The blank only adds HfO₂ to HfO₂, which should shift nothing, yet its vacuum step lies 0.21 ± 0.05 V from that of the stack with no layer, for an unknown cause. So the zero of these shifts is unsure by about that much, and those from the blank were mostly more negative than the measured ones.", "threshold_shift_of_all_cells_V": {"mean": -0.35, "standard_error": 0.078, "cells": 127, "mean_from_the_stack_with_no_layer": -0.136}, "r2SCAN": {"vacuum_step_hafnia_less_silica_eV": -0.832, "slab_gap_eV": 4.314, "highest_filled_state_shares": {"O": 0.94, "Si": 0.0, "Hf": 0.05, "La": 0.0, "Ca": 0.0}, "lowest_empty_state_shares": {"O": 0.4, "Si": 0.0, "Hf": 0.59, "La": 0.0, "Ca": 0.0}, "threshold_shift_V": -0.496, "largest_force_left_eV_per_angstrom": 0.101, "dopants": {"Ca": {"effective_coordination_number": 4.86, "oxygen_bond_angstrom": 2.308, "share_of_its_oxygens_on_Si": 0.56, "share_of_its_oxygens_on_Hf": 0.44}, "La": {"effective_coordination_number": 5.73, "oxygen_bond_angstrom": 2.469, "share_of_its_oxygens_on_Si": 0.67, "share_of_its_oxygens_on_Hf": 0.5}}, "Si_O_Si_bridges": 41, "oxygens_on_one_Si": 14, "O_O_bonds": 0}, "structure_from_the_learned_potentials": {"cell_angstrom": [10.5, 10.5, 28.0], "elements": "O Si O O Si O O O Si O O O Si Si O O Si O O Si Si Si O O O O O O O Si Si O O Si O Si Si O Si O O O O O O O Si O O Si O Si O Si O Si O O O Si O O O Si O O Si Si O O O O O O Hf O O Hf O Hf O Hf O O Hf O O O O O O Hf O O Hf Hf O O Hf O Hf O O O O O O Hf Hf Hf O Hf O Hf Hf O Hf O O O O Hf O O O Hf Hf O O Hf O O O Hf O O Hf O O O Hf O O O O La O O Ca Ca O La O", "tags": "111010011110011110000000011011011100110100001000111110100110100100001011222122221211212122112121111122112111112221121122112212211222121112221221111111111", "positions_angstrom": [[1.028, 5.283, 10.681], [0.128, 8.482, 11.588], [5.869, 6.03, 9.39], [5.727, 4.44, 7.528], [6.043, 9.229, 17.834], [9.86, 3.636, 6.129], [4.069, 10.345, 7.867], [7.329, 7.793, 10.485], [1.561, 4.839, 14.871], [7.004, 3.894, 9.952], [5.723, 7.549, 12.622], [3.89, 1.062, 5.525], [5.192, 7.603, 6.313], [5.931, 0.96, 11.225], [1.826, 0.658, 16.896], [3.08, 6.076, 9.45], [1.501, 6.435, 9.611], [2.062, 2.992, 5.877], [9.553, 6.292, 6.286], [6.739, 4.906, 8.686], [4.602, 10.347, 6.322], [10.162, 10.208, 6.754], [0.714, 2.523, 8.065], [4.682, 3.587, 5.44], [3.867, 2.398, 7.783], [0.498, 9.687, 12.553], [2.648, 3.323, 11.204], [0.279, 1.008, 5.957], [8.902, 2.26, 9.288], [8.416, 8.569, 9.584], [3.622, 2.554, 6.164], [3.877, 1.18, 15.13], [5.006, 1.463, 12.419], [5.948, 8.251, 11.197], [6.201, 0.14, 6.489], [4.479, 6.776, 9.156], [2.075, 4.741, 11.813], [0.595, 1.529, 10.513], [4.22, 1.172, 8.809], [3.059, 1.06, 9.947], [7.399, 4.626, 5.552], [4.439, 8.884, 5.615], [8.222, 4.952, 8.0], [5.248, 6.187, 5.518], [5.573, 1.24, 9.656], [1.017, 6.368, 7.994], [5.783, 4.693, 5.936], [9.318, 7.638, 8.622], [10.228, 7.254, 12.634], [9.892, 7.129, 14.22], [2.076, 1.263, 12.594], [2.139, 1.745, 11.08], [1.478, 3.62, 15.946], [8.778, 4.847, 6.453], [6.087, 9.852, 11.561], [7.301, 9.563, 6.992], [8.658, 9.953, 6.213], [1.537, 4.228, 13.312], [8.304, 7.035, 14.488], [10.303, 7.266, 7.378], [7.426, 1.58, 11.308], [10.142, 0.188, 8.309], [4.367, 7.405, 7.683], [8.133, 2.909, 10.58], [7.586, 9.566, 8.595], [0.325, 8.695, 6.724], [10.347, 1.604, 9.076], [0.586, 2.57, 6.449], [3.232, 5.794, 12.198], [6.732, 8.081, 6.59], [9.399, 9.184, 10.715], [4.673, 8.019, 10.22], [8.825, 9.485, 20.545], [5.325, 6.762, 20.744], [1.826, 8.237, 22.13], [2.265, 8.283, 17.11], [3.567, 1.841, 22.554], [0.072, 0.4, 21.024], [5.318, 4.233, 20.548], [0.072, 5.649, 21.031], [0.205, 5.795, 14.908], [5.327, 8.236, 22.135], [3.643, 5.5, 18.882], [1.915, 5.836, 17.15], [7.073, 0.398, 21.031], [4.9, 8.124, 18.146], [7.071, 1.838, 22.559], [0.099, 1.41, 14.753], [0.075, 9.532, 22.497], [1.823, 6.762, 20.742], [8.812, 3.132, 16.76], [9.028, 4.429, 18.353], [1.822, 1.513, 20.738], [3.432, 2.989, 18.146], [8.819, 2.985, 22.135], [1.739, 9.723, 18.41], [2.966, 5.738, 14.931], [9.142, 3.307, 11.738], [7.169, 2.734, 15.746], [3.423, 8.807, 13.803], [1.82, 2.984, 22.131], [7.078, 9.532, 22.507], [0.126, 5.578, 18.891], [5.388, 5.496, 17.022], [3.575, 7.092, 22.554], [7.366, 8.398, 17.241], [5.368, 10.252, 16.735], [5.23, 4.155, 18.438], [0.029, 1.751, 16.69], [4.061, 7.018, 13.636], [0.072, 1.838, 22.555], [3.573, 5.649, 21.029], [8.824, 6.763, 20.743], [3.948, 1.245, 17.137], [1.837, 4.236, 18.365], [8.822, 1.515, 20.742], [0.298, 6.995, 16.978], [10.404, 8.382, 18.285], [3.577, 9.535, 22.506], [0.076, 7.09, 22.558], [5.207, 7.319, 15.374], [8.847, 9.688, 18.309], [5.33, 9.483, 20.549], [5.323, 1.511, 20.745], [6.937, 4.561, 15.109], [8.826, 8.236, 22.132], [7.072, 5.648, 21.032], [8.891, 6.017, 17.025], [3.479, 0.183, 18.84], [3.572, 0.399, 21.028], [7.063, 4.281, 22.509], [1.829, 9.484, 20.544], [0.218, 3.069, 18.347], [5.319, 2.986, 22.134], [7.26, 1.328, 14.407], [0.061, 0.313, 18.923], [3.825, 6.842, 17.068], [8.814, 4.235, 20.551], [7.077, 7.088, 22.56], [1.82, 4.233, 20.548], [7.079, 6.385, 15.926], [0.065, 4.28, 22.505], [3.568, 4.284, 22.506], [6.923, 10.257, 18.839], [1.116, 7.825, 10.412], [5.478, 10.199, 14.24], [9.045, 0.442, 16.851], [5.727, 2.55, 17.162], [1.7, 10.147, 14.427], [3.496, 2.658, 13.539], [0.051, 8.199, 15.276], [9.632, 1.273, 12.785], [7.117, 4.844, 18.876]]}, "structure_after_r2SCAN": {"cell_angstrom": [10.5, 10.5, 28.0], "elements": "O Si O O Si O O O Si O O O Si Si O O Si O O Si Si Si O O O O O O O Si Si O O Si O Si Si O Si O O O O O O O Si O O Si O Si O Si O Si O O O Si O O O Si O O Si Si O O O O O O Hf O O Hf O Hf O Hf O O Hf O O O O O O Hf O O Hf Hf O O Hf O Hf O O O O O O Hf Hf Hf O Hf O Hf Hf O Hf O O O O Hf O O O Hf Hf O O Hf O O O Hf O O Hf O O O Hf O O O O La O O Ca Ca O La O", "tags": "111010011110011110000000011011011100110100001000111110100110100100001011222122221211212122112121111122112111112221121122112212211222121112221221111111111", "positions_angstrom": [[1.039, 5.269, 10.64], [0.158, 8.476, 11.522], [5.863, 6.025, 9.388], [5.727, 4.44, 7.528], [6.037, 9.005, 17.568], [9.86, 3.636, 6.129], [4.069, 10.345, 7.867], [7.356, 7.755, 10.429], [1.648, 4.773, 14.77], [7.027, 3.92, 9.964], [5.797, 7.641, 12.57], [3.89, 1.062, 5.525], [5.192, 7.603, 6.313], [5.991, 0.985, 11.132], [1.858, 0.452, 16.653], [3.088, 6.061, 9.416], [1.514, 6.426, 9.585], [2.062, 2.992, 5.877], [9.553, 6.292, 6.286], [6.739, 4.906, 8.686], [4.602, 10.347, 6.322], [10.162, 10.208, 6.754], [0.714, 2.523, 8.065], [4.682, 3.587, 5.44], [3.867, 2.398, 7.783], [0.566, 9.658, 12.486], [2.661, 3.276, 11.059], [0.279, 1.008, 5.957], [8.921, 2.297, 9.26], [8.432, 8.578, 9.567], [3.622, 2.554, 6.164], [3.91, 1.042, 14.922], [5.045, 1.445, 12.315], [5.992, 8.271, 11.112], [6.201, 0.14, 6.489], [4.479, 6.776, 9.156], [2.121, 4.676, 11.712], [0.609, 1.479, 10.494], [4.22, 1.172, 8.809], [3.075, 0.98, 9.934], [7.399, 4.626, 5.552], [4.439, 8.884, 5.615], [8.222, 4.952, 8.0], [5.248, 6.187, 5.518], [5.605, 1.295, 9.583], [1.017, 6.368, 7.994], [5.783, 4.693, 5.936], [9.318, 7.638, 8.622], [10.234, 7.215, 12.496], [9.846, 6.974, 14.051], [2.152, 1.261, 12.555], [2.156, 1.702, 11.039], [1.642, 3.485, 15.77], [8.778, 4.847, 6.453], [6.167, 9.872, 11.405], [7.301, 9.563, 6.992], [8.658, 9.953, 6.213], [1.631, 4.167, 13.207], [8.262, 6.733, 14.216], [10.303, 7.266, 7.378], [7.476, 1.595, 11.234], [10.142, 0.188, 8.309], [4.367, 7.405, 7.683], [8.18, 2.947, 10.565], [7.586, 9.566, 8.595], [0.325, 8.695, 6.724], [10.347, 1.604, 9.076], [0.586, 2.57, 6.449], [3.328, 5.694, 12.046], [6.732, 8.081, 6.59], [9.409, 9.202, 10.694], [4.674, 8.026, 10.203], [8.83, 9.277, 20.238], [5.331, 6.554, 20.437], [1.831, 8.029, 21.823], [2.251, 8.078, 16.832], [3.572, 1.633, 22.247], [0.077, 0.192, 20.717], [5.324, 4.025, 20.24], [0.077, 5.441, 20.724], [0.265, 5.695, 14.719], [5.333, 8.028, 21.827], [3.635, 5.298, 18.568], [1.898, 5.658, 16.83], [7.078, 0.19, 20.724], [4.894, 7.911, 17.873], [7.076, 1.63, 22.252], [0.069, 1.271, 14.693], [0.081, 9.324, 22.19], [1.828, 6.554, 20.435], [8.861, 2.93, 16.557], [9.036, 4.247, 18.089], [1.827, 1.305, 20.431], [3.462, 2.776, 17.914], [8.825, 2.777, 21.828], [1.758, 9.509, 18.117], [3.064, 5.675, 14.759], [9.198, 3.303, 11.721], [7.24, 2.429, 15.573], [3.413, 8.704, 13.651], [1.825, 2.776, 21.824], [7.084, 9.324, 22.2], [0.148, 5.391, 18.587], [5.347, 5.246, 16.694], [3.58, 6.884, 22.247], [7.364, 8.155, 17.004], [5.393, 10.044, 16.471], [5.236, 3.951, 18.148], [-0.04, 1.455, 16.644], [4.105, 6.952, 13.447], [0.077, 1.63, 22.248], [3.578, 5.441, 20.722], [8.83, 6.555, 20.436], [3.98, 1.048, 16.911], [1.866, 4.03, 18.026], [8.827, 1.307, 20.435], [0.275, 6.815, 16.775], [10.423, 8.196, 18.095], [3.583, 9.327, 22.198], [0.082, 6.882, 22.251], [5.263, 7.165, 15.152], [8.808, 9.435, 18.035], [5.336, 9.275, 20.242], [5.328, 1.303, 20.438], [6.983, 4.246, 14.94], [8.832, 8.028, 21.825], [7.078, 5.44, 20.725], [8.884, 5.818, 16.767], [3.506, -0.054, 18.566], [3.578, 0.191, 20.721], [7.068, 4.073, 22.201], [1.834, 9.276, 20.237], [0.241, 2.884, 18.136], [5.325, 2.778, 21.826], [7.346, 1.098, 14.159], [0.05, 0.143, 18.557], [3.826, 6.638, 16.776], [8.819, 4.027, 20.243], [7.082, 6.88, 22.252], [1.825, 4.025, 20.241], [7.084, 6.117, 15.694], [0.07, 4.072, 22.198], [3.574, 4.076, 22.198], [6.91, 10.036, 18.568], [1.149, 7.834, 10.35], [5.49, 10.027, 14.02], [8.852, 0.283, 16.642], [5.769, 2.314, 16.955], [1.817, 10.201, 14.275], [3.598, 2.659, 13.46], [-0.154, 8.059, 15.164], [9.589, 1.186, 12.734], [7.114, 4.693, 18.564]]}, "run_times": ["melt and quench of 2 cells with the learned potential PET-MAD, 64 runs (153 atoms): 2,078 to 5,791 s each on 4 vCPUs (AMD EPYC, Intel Xeon).", "r²SCAN relaxation, 127 runs (153 atoms): 92 to 796 s each on 16 vCPUs (AMD EPYC, Intel Xeon).", "HSE06 single point, 4 runs (153 atoms): 467 to 1,190 s each on 16 vCPUs (AMD EPYC, Intel Xeon)."]}